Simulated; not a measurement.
{"formula": "Tl2CuHgBr6", "space_group": "C2/m", "property": "relaxed structure and formation energy", "method": {"name": "r²SCAN+U+rVV10 (U = 3 eV on Cu)", "program": "our DFT code", "known_error": "On oxides, oxysalts and halides of mono- and divalent Cu in our tests, each left out of the fit of its elements' energies, it missed measured formation enthalpies by 0.02 eV per atom on average. Its competing phases and elements may have used any of our builds. Put on one zero, their energies agreed within 0.13 meV per atom in nine of ten, but about one magnetic run in fifty ended in another state."}, "notes": ["The values with spin–orbit coupling rest on a further run, with no atom moved and the spins started along c. All the others leave it out. In our tests on six compounds, our DFT code and VASP differed by 0.01 eV per atom on average in the coupling's effect on the formation energy.", "The hull is built from a list of measured and predicted phases of these elements, in the same method. Most of those were relaxed by a learned potential and then loosely by DFT, which in a few left the potential's cell as it was.", "The energies of the metals with a U, and of O₂, F₂ and Cl₂, each have a shift that is fitted to measured formation enthalpies.", "A label such as Br1 counts that element's sites, in the structure's order.", "Our list of phases has no other structure of this formula, so none was compared.", "Its gap is called direct or indirect in the zone of the magnetic cell, which is twice as large as the crystal's primitive cell and folds its bands.", "In our tests on five chlorides and bromides, the gap in r²SCAN with a U was up to 1.5 eV too narrow.", "r²SCAN+U+rVV10 can choose the wrong magnetic order, or give one to a crystal that really has none.", "Where Cu is beyond divalent, the gap and the moments can be false: r²SCAN with a U gave both to LaCuO₃, whose films are paramagnetic metals (Wang et al., arXiv:2504.07369, 2025)."], "caution": "Some of these results are doubtful; see the notes after them.", "structure": {"cell": {"a": 12.026, "b": 7.21, "c": 8.171, "beta": 120.27}, "sites": [["Tl", "4i", 0.2805, 0, 0.7929], ["Cu", "2a", 0, 0, 0], ["Hg", "2d", 0, 0.5, 0.5], ["Br", "4i", 0.2634, 0, 0.3609], ["Br", "8j", 0.0507, 0.2371, 0.8359]], "relaxed_in": "r²SCAN+U+rVV10 (U = 3 eV on Cu)", "before_relaxation": {"source": "a calculated one from the Alexandria database", "space_group": "C2/m", "cell": {"a": 12.159, "b": 7.479, "c": 8.634, "beta": 116.39}, "sites": [["Tl", "4i", 0.2944, 0, 0.8204], ["Cu", "2a", 0, 0, 0], ["Hg", "2d", 0, 0.5, 0.5], ["Br", "4i", 0.274, 0, 0.3887], ["Br", "8j", 0.0543, 0.231, 0.8451]]}}, "values": {"formation_energy_eV_per_atom": -0.666, "energy_above_hull_meV_per_atom": 28, "band_gap_eV": 0.87, "gap_is_direct": false, "least_direct_gap_eV": 0.94, "density_g_per_cm3": 6.25, "volume_Å3_per_atom": 30.6, "magnetic_order": "antiferromagnetic", "kind_of_order_is_decided_in_this_method": true, "net_moment_μB_per_formula_unit": 0.0, "formation_energy_with_spin_orbit_eV_per_atom": -0.628, "band_gap_with_spin_orbit_eV": 0.85, "dimensions_of_bonding": 3, "is_polar": false, "nearest_neighbours_Å": {"Cu–Br": 2.43, "Hg–Br": 2.48, "Tl–Br": 3.27}, "neighbours": {"Tl": "9 Br at 3.27 to 3.77 Å", "Cu": "6 Br (4 at 2.43 and 2 at 3.05 Å) [CuBr₆ octahedron, uneven bonds, angles 84 to 96°]", "Hg": "6 Br (2 at 2.48 and 4 at 3.13 Å, the nearest two 180° apart)", "Br1": "1 Hg at 2.48 Å, 1 Cu at 3.05 Å (Hg–Br–Cu 147°) and 3 Tl (1 at 3.43 and 2 at 3.77 Å)", "Br2": "1 Cu at 2.43 Å, 1 Hg at 3.13 Å and 3 Tl (1 at 3.27, 1 at 3.42 and 1 at 3.62 Å)"}, "lowest_mixture_of_other_formulas": [{"formula": "Tl4HgBr6", "space_group": "P4/mnc", "share_of_atoms": 0.367, "formation_energy_eV_per_atom": -0.865, "structure_is_from": "the Materials Project"}, {"formula": "TlHgBr3", "space_group": "Pnma", "share_of_atoms": 0.333, "formation_energy_eV_per_atom": -0.725, "structure_is_by_analogy": true}, {"formula": "CuBr2", "space_group": "C2/m", "share_of_atoms": 0.3, "formation_energy_eV_per_atom": -0.451, "structure_is_from": "the Materials Project"}], "energy_above_that_mixture_meV_per_atom": 28}, "notes_on_the_results": {"notes": ["DFT reaches this structure both by itself and after a learned potential has taken the relaxation's first steps. No distortion of lower symmetry was looked for, except any that an order of spins or orbitals brings, so the crystal may be unstable against one.", "Through its 9 Br, Tl shares faces with 1 Tl, 2 Cu and 1 Hg, edges with 4 Tl, 1 Cu and 3 Hg, and corners with 6 Tl and 1 Cu. Through its 6 Br, Cu shares faces with 4 Tl, edges with 2 Tl, and corners with 2 Tl and 6 Hg. Through its 6 Br, Hg shares faces with 2 Tl, edges with 6 Tl, and corners with 6 Cu.", "The formation energy is relative to hcp Tl, Cu's fitted energy, solid Hg and solid Br₂.", "Occupations of the d shells' natural orbitals, out of 1 for each spin, with U = 3 eV on Cu: Cu, majority 1.00 × 3, 0.99 × 2 and minority 1.00 × 3, 0.99, 0.60.", "The electrons with a U may settle in several states, and this is the lowest that a search found in this cell."]}, "run_times": {"relaxation_and_ground_state": ["The learned potential PET-MAD, first guess at the structure, which DFT may not use (10 atoms): 11 s on 4 vCPUs (AMD EPYC).", "Our DFT code, r²SCAN+U+rVV10 single point, 5 runs (10 atoms): from 7 s (60 k-points, light settings) to 21 s (30 k-points, spin-polarised) on 4 vCPUs, summing to 72 s.", "Our DFT code, r²SCAN+U+rVV10 single point, 19 runs (spin-polarised): from 5 s (10 atoms, 64 k-points, light settings) to 19 s (10 atoms, 192 k-points) on 16 vCPUs (Intel Xeon), summing to 3.3 min.", "Our DFT code, r²SCAN+U+rVV10 search for the lowest filling of the orbitals, 3 runs (spin-polarised, light settings): from 13 s to 32 s (both of those: 10 atoms, 8 k-points) on 4 vCPUs, summing to 69 s.", "Our DFT code, r²SCAN+U+rVV10 relaxation, 6 runs (spin-polarised): from 6 s (10 atoms, 36 k-points, 2 steps) to 58 s (20 atoms, 72 k-points, 5 steps) on 16 vCPUs (Intel Xeon), summing to 2.1 min.", "Our DFT code, r²SCAN+U+rVV10 single point with band energies, 3 runs (20 atoms, spin-polarised): from 22 s (18 k-points, bands at 16 k-points) to 1.7 min (72 k-points, bands at 93 k-points) on 16 vCPUs (Intel Xeon), summing to 3.4 min.", "Our DFT code, r²SCAN+U+rVV10+SOC single point with band energies (20 atoms, 18 k-points, bands at 16 k-points): 59 s on 16 vCPUs (Intel Xeon).", "Together these used 2.8 vCPU-hours."]}}